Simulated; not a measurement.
{"formula": "La2O2(O2)", "space_group": "Immm", "property": "lattice thermal conductivity", "of": {"temperature_K": 600}, "method": {"name": "the phonons' Boltzmann equation with three-phonon, four-phonon and isotope scattering, and wave-like tunnelling between branches, on forces from r²SCAN", "program": "The DFT code, phono3py 4.13 and FourPhonon 1.3, with our own scripts for the force constants", "known_error": "In our tests near 300 K, some in PBEsol, crystals that were too anharmonic for this method or had imaginary modes came out at 0.3 to 4 times the measured value."}, "notes": ["An element's sites are numbered in the order in which the structure lists them.", "Wavevectors q are in the reciprocal axes of the conventional cell.", "The remaining notes are on the crystal's structure and ground state.", "The gap in r²SCAN is typically 20 to 30% too narrow, by our tests."], "caution": "Some of these results are doubtful; see the notes after them.", "structure": {"cell": {"a": 3.738, "b": 4.418, "c": 12.002}, "sites": [["La", "4i", 0, 0, 0.3513], ["O", "4g", 0, 0.331, 0], ["O", "4j", 0.5, 0, 0.2301]], "relaxed_in": "r²SCAN", "starting_structure": "a calculated one from the Alexandria database"}, "values": {"conductivity_W_per_m_K": null}, "ground_state": {"method": "r²SCAN", "program": "dft", "energy_above_hull_meV_per_atom": 78, "magnetic_order": "none"}, "notes_on_the_results": {"notes": ["The conductivity isn't settled, since at 600 K the calculated widths of its phonons are on average 15.8% of their frequencies, counting none as over 100%, and we trust this perturbation theory only up to 8%. Without four-phonon scattering, whose calculated rates are unsure once they are so high, the mean width would be 3.1%. The fitted force constants give no imaginary phonon.", "The solution itself came to 4.34 W/(m K), as a mean over directions. That and the figures below may be far off, and count as no values. In our tests, crystals that were too anharmonic mostly came out at 0.4 to 0.9 times their measured conductivities, but CuI at 4 times. The force constants were fitted to the forces in 156 randomly displaced supercells, with Born charges found by perturbation theory with r²SCAN.", "By direction, the solution came to 5.42 W/(m K) along a, 5.09 along b and 2.51 along c.", "The heat capacity is 2.38 MJ/(m³ K). In displacements as large as classical thermal motion's, the cubic forces are 24% of the harmonic ones. The strongest bonds set that figure, which says little of a loosely held atom. Over all the modes, most of which carry little heat, the phonons' widths are on average 15.8% of their frequencies, and would be 3.1% without four-phonon scattering. Four-phonon collisions make 14% of the scattering of those that carry the heat.", "Half of the heat is carried by phonons below 70 cm⁻¹, and nine tenths below 313, in a spectrum that reaches 867 and whose widest gap runs from 536 to 865. Half is carried by free paths of over 11 nm, in modes that hold 2.7% of the heat capacity. Half is carried by phonons that are faster than 2.7 km/s, and half by those that live longer than 4.0 ps. These medians follow whichever modes still carry the heat, so more scattering can raise them. Those figures are of the mean over directions. In the worst one, half of the heat is carried by modes that hold 0.36% of the heat capacity, and the carriers' velocities have a median component that way of 2.1 km/s, and their lifetimes a median of 7.2 ps. In the best, those are 2.3%, 2.1 km/s and 3.3 ps.", "By frequency, in steps of 50 cm⁻¹ from zero, the shares of the heat are 33, 33, 14, 6, 1, 1, 5 and 4%, with 2% above 400. By branch, counted from the lowest at each wavevector, the first 6 carry 25, 28, 20, 7, 5 and 1%, and the other 12 together 14%.", "These are the 8 modes with the largest shares of the heat on this mesh of 1,950 wavevectors, each with its number of equivalent wavevectors, its frequency, speed and lifetime, and their joint share: branch 2 at q = (1/15, 1/13, 1/5), ×8, 28 cm⁻¹, 3.0 km/s, 33 ps, 1.9%; branch 3 at q = (1/15, 1/13, 0), ×4, 44 cm⁻¹, 5.5 km/s, 16 ps, 1.7%; branch 3 at q = (1/15, 0, 0), ×2, 36 cm⁻¹, 6.1 km/s, 20 ps, 1.6%; branch 2 at q = (1/15, 0, 1/5), ×4, 25 cm⁻¹, 3.1 km/s, 43 ps, 1.4%; branch 3 at q = (0, 1/13, 1/5), ×4, 35 cm⁻¹, 4.5 km/s, 20 ps, 1.4%; branch 2 at q = (0, 1/13, 0), ×2, 17 cm⁻¹, 2.8 km/s, 81 ps, 1.3%; branch 3 at q = (0, 0, 1/5), ×2, 30 cm⁻¹, 5.4 km/s, 23 ps, 1.3%; branch 1 at q = (1/15, 0, 1/5), ×4, 17 cm⁻¹, 2.6 km/s, 52 ps, 1.3%. The modes nearest Γ also stand for the longer waves that the mesh misses, so their shares, and those of the lowest frequencies, depend on the mesh.", "It would be 20% higher without four-phonon scattering, the same with one isotope of each element, and 3% lower by relaxation times, which treat every collision as resisting the flow. Tunnelling between modes gives 8% of it, or 0.33 W/(m K), which is left out of the shares of the heat above. Our own correction for the longest sound waves, which phono3py's mesh samples poorly, gives 7% of the conductivity. In grains of 100 nm, whose walls scatter every phonon, it is 3.53 W/(m K), or 81% as much. That includes 0.34 W/(m K) of tunnelling, which was calculated again with the walls' scattering added to the modes' widths. Of the heat in those grains, tunnelling aside, half is carried below 84 cm⁻¹ and nine tenths below 332, and the lowest three branches carry 67%. With tunnelling, the conductivity within such a grain is 4.47 W/(m K) along a, 4.23 along b and 1.90 along c. Tunnelling isn't calculated again for the mean values without four-phonon scattering and with one isotope of each element, but is held at 0.33 W/(m K).", "By the fitted force constants, the lowest optical mode at Γ is 114 cm⁻¹, moving the atoms mostly along a, with 100% of its kinetic energy on La; and the lowest mode of the waves that double the cell, at the zone-boundary point q = (0, 0, 1), is 17 cm⁻¹, moving the atoms mostly along b, with 88% of its kinetic energy on La and 12% on O (11% on O2). Under 40 cm⁻¹ the fit can be off by tens of cm⁻¹, and can hide a weak instability. A mode can be low because its atoms are heavy, so these shares needn't show which atom is held most loosely.", "At 600 K its phonons are strongly damped. Heat then also shifts their frequencies, which is left out, and can change the value by a third or more.", "A separate calculation of its harmonic spectrum, by frozen waves, found no imaginary mode at its own wavevectors.", "The remaining notes are on the crystal's structure and ground state.", "The crystal lies 78 meV per atom above another structure of this formula, one built by analogy with a form of NdO₂, in space group C2/m."]}, "run_times": {"this_property": ["Drawing of randomly displaced supercells: 1 s on 4 vCPUs (AMD EPYC).", "r²SCAN single point, 160 runs: from 7 s (18 atoms, 12 k-points) to 20 s (30 atoms, 12 k-points) on 4 vCPUs (AMD EPYC), summing to 32 min.", "r²SCAN DFPT permittivity and Born charges with their ground state (6 atoms, 120 k-points, further k-points of its own for the field's response): 15 s on 4 vCPUs (AMD EPYC).", "phono3py and FourPhonon, phonon Boltzmann transport with three-phonon scattering and randomly sampled four-phonon processes, after a fit of force constants to given forces (6 atoms, 1,950 three-phonon q-points): 4.7 min on 16 vCPUs (AMD EPYC).", "Together these used 3.4 vCPU-hours."]}}